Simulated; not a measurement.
{"formula": "ZnS", "space_group": "P6_3mc", "property": "surface energy and band edges", "of": {"face": "(2 1 -3 0)", "termination": "half a plane of ZnS, with ZnS at 0.41 Å beneath it as cut"}, "method": {"name": "r²SCAN on a slab, with HSE06 for the band edges that are marked so", "program": "dft", "known_error": "In our tests on ten faces, ionisation energies were on average 0.4 eV off in HSE06 and 0.8 in r²SCAN, and up to 1.1 and 1.7 too low (MgO), and seven faces' affinities 0.3 and 0.4 eV off on average, and up to 0.9 and 1.2; the surface energy is untested."}, "notes": ["The band edges are the crystal's own, and leave out the face's states in the gap.", "The cut leaves half of one plane on each side, and a face that ends in a whole plane can have very different values.", "The cut breaks 9.6 Zn–S (2.33 Å) bonds per nm², for the two new faces together.", "The slab is bare and stoichiometric. A learned potential (PET-OMat) chose its cut and starting positions, from which r²SCAN relaxed it, with its middle held. A reconstruction may have been missed.", "The remaining notes are on the crystal's structure and ground state.", "The gap in r²SCAN is typically 20 to 30% too narrow, by our tests."], "values": {"surface_energy_J_per_m2": 0.61, "ionisation_energy_eV": 6.35, "electron_affinity_eV": 3.62, "ionisation_energy_hse06_eV": 6.8, "electron_affinity_hse06_eV": 3.4, "gap_at_face_eV": 2.54, "filled_surface_states_above_valence_top_eV": 0.19, "tensile_surface_stress_averaged_over_directions_N_per_m": 0.1, "outer_atoms_move_out_from_slab_middle_A": {"Zn": -0.52, "S": 0.09}}, "measured": ["Measured on ZnS (zincblende, F-43m): electron affinity 3.9 eV.", "Measured on ZnS (cubic, F-43m): electron affinity 3.9 eV (298 K).", "Measured on ZnS (phase not stated): ionisation energy 7.5 eV.", "Measured on ZnS (phase not stated): ionisation energy 7.5 eV (photothreshold)."], "structure": {"cell": {"a": 3.81, "c": 18.689}, "sites": [["Zn", "2a", 0, 0, 0], ["Zn", "2b", "1/3", "2/3", 0.1668], ["Zn", "2b", "1/3", "2/3", 0.8332], ["S", "2a", 0, 0, 0.1251], ["S", "2b", "1/3", "2/3", 0.2916], ["S", "2b", "1/3", "2/3", 0.9581]], "relaxed_in": "r²SCAN", "starting_structure": "a calculated one from the Materials Project", "slab": {"atoms": 168, "thickness_A": 17.5, "surface_cell": {"a": 10.08, "b": 18.69, "gamma": 90.0}}}, "ground_state": {"method": "r²SCAN", "program": "dft", "energy_above_hull_meV_per_atom": 0, "magnetic_order": "none"}, "notes_on_the_results": {"notes": ["Another cut of this face gives 0.68 J/m²."]}, "run_times": {"this_property": ["The learned potential PET-OMat, first guess at the structure, which DFT may not use (12 atoms): 10 s on 4 vCPUs (AMD EPYC).", "The learned potential PET-OMat, screening and relaxations of candidate slabs, 3 runs (at most 128 atoms): from 59 s (1 face) to 4.7 min (13 faces) on 16 vCPUs, summing to 7.0 min.", "r²SCAN relaxation in a fixed cell, 10 runs (cell with vacuum): from 25 s (72 atoms, 3 k-points, 3 steps) to 2.1 min (168 atoms, 2 k-points, 6 steps) on 16 vCPUs, summing to 10 min.", "r²SCAN single point, 12 runs (cell with vacuum): from 25 s (108 atoms, 2 k-points) to 2.2 min (168 atoms, 4 k-points) on 16 vCPUs (AMD EPYC), summing to 13 min.", "r²SCAN single point, 7 runs: from 20 s (12 atoms, 80 k-points) to 42 s (12 atoms, 176 k-points) on 4 vCPUs, summing to 3.6 min.", "r²SCAN single point with band energies, 5 runs (cell with vacuum): from 1.9 min (72 atoms, 12 k-points, bands at 15 k-points) to 5.4 min (168 atoms, 4 k-points, bands at 9 k-points) on 16 vCPUs (AMD EPYC), summing to 17 min.", "r²SCAN single point with band energies (12 atoms, 72 k-points, bands at 1 k-point): 8 s on 4 vCPUs (AMD EPYC).", "HSE06 single point (12 atoms, 72 k-points): 17 s on 16 vCPUs (AMD EPYC).", "HSE06 single point, 3 runs (cell with vacuum): from 10 min (48 atoms, 5 k-points) to 26 min (48 atoms, 4 k-points) on 16 vCPUs, summing to 52 min.", "HSE06 single point, 2 runs (108 atoms, 2 k-points, cell with vacuum): 77 min to 1.7 h each on 32 vCPUs (Intel Xeon).", "Together these used 124 vCPU-hours.", "These runs were for 5 cuts of its faces together."]}}